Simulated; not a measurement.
{"formula": "Fe11Si5", "space_group": "Pm-3m", "property": "a calculation that gave no result", "of": {"calculation": "a slab", "settings": {"faces": 3, "most_electrons": 2100, "hybrid_electrons": 1200, "states": true, "thickness": 12, "hybrid": false}, "face": "(1 1 1)", "cut": "2 of 2"}, "method": {"name": "a slab, for the crystal as relaxed in r²SCAN", "program": "dft"}, "notes": ["Those differ slightly, which adds to the error of any difference between the runs, and can by itself fail a check.", "The remaining notes are on the crystal's structure and ground state.", "r²SCAN puts the magnetic metals Cr, Fe and Co too low in energy beside many of their compounds, so one that has been made can seem unstable, most of all where that element is among its competing phases.", "r²SCAN can give a metal moments that are too large, or that the real one lacks, and can choose the wrong order."], "caution": "The crystal's structure or ground state is in some doubt; see the notes after the results.", "structure": {"cell": {"a": 5.536}, "sites": [["Fe", "3c", 0, 0.5, 0.5], ["Fe", "8g", 0.2471, 0.2471, 0.2471], ["Si", "1a", 0, 0, 0], ["Si", "1b", 0.5, 0.5, 0.5], ["Si", "3d", 0.5, 0, 0]], "relaxed_in": "r²SCAN", "starting_structure": "a calculated one from the Materials Project"}, "ground_state": {"method": "r²SCAN", "program": "dft", "energy_above_hull_meV_per_atom": 64, "magnetic_order": "ferromagnetic", "kind_of_order_is_decided_in_this_method": false}, "notes_on_the_results": {"notes": ["The slab of (1 1 1) gave no values. A run needed more time or memory than it was given.", "The remaining notes are on the crystal's structure and ground state.", "The magnetic order is undecided, since the lowest states are too close to rank with confidence."]}, "run_times": {"this_calculation": ["The learned potential PET-OMat, first guess at the structure, which DFT may not use (16 atoms): 9 s on 4 vCPUs (AMD EPYC).", "The learned potential PET-OMat, screening and relaxations of candidate slabs, 4 runs: from 31 s (at most 96 atoms, 1 face) to 74 s (at most 96 atoms, 7 faces) on 16 vCPUs (AMD EPYC), summing to 3.2 min.", "r²SCAN relaxation in a fixed cell, 2 runs (spin-polarised, cell with vacuum): 66 s (32 atoms, 49 k-points, 6 steps) and 3.9 min (48 atoms, 35 k-points, 8 steps) on 16 vCPUs (AMD EPYC).", "r²SCAN single point, 4 runs (spin-polarised): from 30 s (16 atoms, 1,029 k-points) to 3.8 min (48 atoms, 70 k-points, cell with vacuum) on 16 vCPUs (AMD EPYC), summing to 6.1 min.", "r²SCAN single point, 2 runs (spin-polarised, cell with vacuum): 5.4 min (32 atoms, 100 k-points) and 12 min (64 atoms, 49 k-points) on 16 vCPUs (AMD EPYC).", "r²SCAN relaxation in a fixed cell, with its SCF unconverged, 2 runs (64 atoms, 25 k-points, spin-polarised, cell with vacuum): 39 min (3 steps) and 54 min on 16 vCPUs (AMD EPYC).", "r²SCAN relaxation in a fixed cell (64 atoms, 25 k-points, spin-polarised, cell with vacuum, 10 steps): 1.7 h on 32 vCPUs (AMD EPYC).", "r²SCAN relaxation in a fixed cell, unfinished (64 atoms, 25 k-points, spin-polarised, cell with vacuum): 5.0 h on 32 vCPUs (AMD EPYC).", "Together these used 247 vCPU-hours."]}}